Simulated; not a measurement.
{"property": "XPS core-level shifts at a defect", "host": "wurtzite ZnO", "formula": "ZnO", "space_group": "P6_3mc", "defect": "Sn on a site of Zn next to a vacancy of Zn", "symbol": "Sn_Zn–v_Zn(0)", "charge": 0, "series": ["Core-level shifts of Sn in wurtzite ZnO", "Core-level shifts of the host's atoms around a guest on a site of Zn next to a vacancy of Zn in wurtzite ZnO"], "method": "Every value is calculated by DFT, and not measured, in the plane-wave PAW program VASP 6.6.1. The cell has 140 sites, on a lattice from r²SCAN in our DFT code, with one mean-value k-point, a cutoff of 410 eV, a finer grid for the density than usual and the PAW files O, Sn_d and Zn. The start is the lowest state of this charge in an earlier search of many sites, shapes and spins, in r²SCAN and HSE06. Its relaxation is in the meta-GGA r²SCAN, as a closed shell. That state's bonds, charges and core levels are used to choose at most three atoms, within 5.5 Å of the defect. On that structure, r²SCAN, the screened hybrid HSE06 and the GGA PBEsol give each one's binding energy as the difference of two total energies (ΔSCF), without and with a whole core hole. Its electron leaves the cell, the valence electrons relax, and the atoms and the other core electrons are held. The hole has no spin, and there is no spin–orbit coupling. Such an energy holds a constant of the PAW file, so only its shift is given, from a reference in the same supercell. Our own code aligns each cell with the perfect one by its far atoms' core levels, and takes out the potential of a charged defect's images, as Kumagai and Oba's point charges (Phys. Rev. B 89, 195205) in the crystal's calculated static permittivity. Bader charges are from critic2, with the smooth valence density summed in the whole density's basins, so they can differ from all-electron ones. The warm-ups start from neutral atoms' density, which in a charged cell draws a harmless warning from VASP's mixer (BRMIX).", "definitions": "A positive shift is to a higher binding energy. It's that between two peaks of one sample, with one Fermi level, in the limit of few defects. A defect that moves the Fermi level also moves all the peaks together, which isn't counted. A charged defect's own potential is counted, with no screening by free carriers or by a nearby defect of the other sign. The initial-state part is from the Kohn–Sham core level in the ground state, and the screening part is the rest, which is negative where the electrons screen the hole better than at the reference. The final state is the one that an SCF with a closed shell reached, and there are no satellites, widths or intensities. Few atoms lie beside a dilute defect, so a shift doesn't show that its peak could be seen. A small v is a vacancy.", "lab_check": "This method missed its lab check, whose mark was a mean miss of 25%. On 36 shifts of a host's atom with one or two known bonds changed, r²SCAN's mean miss was 0.63 eV, or 56% of the measured shifts' mean size (59% in HSE06 and 52% in PBEsol). Of the 34 that were measured at 0.3 eV or more, it gave 33 the right sign and 1 almost no shift, but it gave the smaller shift of Si–H in silicon the wrong sign. All are lines of O, C, Si, Ge or As, so no metal's line was checked, and none was measured at a lone defect in a bulk crystal. They are of the same bond at a surface, at an interface or in a film, where its strain, screening and charge differ. Our shift was too large in 13 of the 14 where our defect was charged (mostly O–H), and too small in 15 of the 22 where it was neutral. On 6 shifts between two forms of a guest, mostly in heavily doped or implanted samples, r²SCAN's mean miss was 2.55 eV (89%), with every sign right. Most of that miss is from two shifts in SiO₂ between forms of opposite charge, which it made about 2.5 times too large.", "known_error": "In our tests in r²SCAN, a cell about twice as large moved 35 shifts at 16 charged defects by a mean 0.02 eV (1.5% of their mean size) and at most 0.08, and 12 shifts at 6 neutral ones by a mean 0.04 eV (6%) and at most 0.15, at a deep defect in silicon. A cutoff of 600 eV with harder PAW files for the light elements moved 20 shifts by a mean 0.01 eV (0.7%). Like atoms' core levels in the perfect cells differ by up to 0.04 eV, and mostly by under 0.01, so a shift of under 0.1 eV means little. Searching 61 defects again, with three times the random moves, found a lower state at 7 of their 183 stable charges (4%).", "lines": [{"line": "Sn 3d", "atom": "Sn1", "which": "the defect's own Sn", "neighbours_in_r²SCAN": "5 O at 1.93 to 2.26 Å", "Bader_charge_in_r²SCAN_e": 2.38, "against": "the line of Sn_Zn(+2) in the same crystal", "shift_eV": {"r²SCAN": -1.2, "HSE06": -1.3, "PBEsol": -1.13}, "agreement_between_methods": "The three methods agree on the sign. They span 0.17 eV, or 14% of their mean size.", "parts_in_r²SCAN_eV": {"initial_state": -1.23, "screening": 0.03}, "alignment_and_images_included_in_r²SCAN_eV": -0.81, "reference_sites_in_r²SCAN": [{"neighbours": "4 O at 1.97 to 1.99 Å", "Bader_charge_e": 2.32}]}, {"line": "O 1s", "atom": "O2", "which": "the O whose bonds the defect changes most, or one of several such, which is on or near a site of its own, 1.9 Å from the nearest part of the defect", "neighbours_in_r²SCAN": "1 Sn at 1.93 Å and 2 Zn at 1.95 Å", "Bader_charge_in_r²SCAN_e": -1.23, "against": "the line of O in the perfect crystal", "shift_eV": {"r²SCAN": 0.12, "HSE06": 0.2, "PBEsol": 0.06}, "agreement_between_methods": "The three methods don't settle the sign, as at least one is within 0.1 eV of zero. They span 0.14 eV, or 111% of their mean size.", "parts_in_r²SCAN_eV": {"initial_state": 0.09, "screening": 0.03}, "alignment_and_images_included_in_r²SCAN_eV": 0.06, "reference_sites_in_r²SCAN": [{"neighbours": "4 Zn at 1.97 to 1.98 Å", "Bader_charge_e": -1.27}]}, {"line": "O 1s", "atom": "O6", "which": "of the O at and around the defect, the one with the largest initial-state shift, which is on or near a site of its own, 2.1 Å from the nearest part of the defect", "neighbours_in_r²SCAN": "3 Zn at 1.88 to 1.89 Å", "Bader_charge_in_r²SCAN_e": -1.24, "against": "the line of O in the perfect crystal", "shift_eV": {"r²SCAN": -1.22, "HSE06": -1.29, "PBEsol": -1.16}, "agreement_between_methods": "The three methods agree on the sign. They span 0.13 eV, or 11% of their mean size.", "parts_in_r²SCAN_eV": {"initial_state": -1.24, "screening": 0.02}, "alignment_and_images_included_in_r²SCAN_eV": 0.06, "reference_sites_in_r²SCAN": [{"neighbours": "4 Zn at 1.97 to 1.98 Å", "Bader_charge_e": -1.27}]}], "structure_in_r²SCAN": {"shape": "One Sn lies 0.52 Å from a 4-fold site of Zn, with 5 O at 1.93 to 2.26 Å. A 4-fold site of Zn is empty, 2.76 Å from the Sn.", "largest_force_eV_per_Å": 0.03, "triplet_above_the_closed_shell_at_this_structure_and_k_point_eV": 1.86, "nearest_and_most_shifted_atoms": {"columns": "atom, x, y and z (Å from the defect's middle), Bader charge (e), and initial-state shift (eV; O 1s, Sn 3d and Zn 2p) from its own site in the perfect crystal, or for one of the defect's own atoms from its reference", "rows": ["Sn1 -0.778 0.450 1.046 +2.38 -1.23", "O2 0.894 -0.515 1.112 -1.23 +0.09", "O3 -2.533 -0.505 0.920 -1.27 +0.82", "O4 -0.828 2.448 0.924 -1.27 +0.82", "O5 -0.976 0.566 -1.202 -1.27 +0.06", "O6 2.533 0.570 -1.671 -1.24 -1.24", "O7 0.779 -2.483 -1.693 -1.24 -1.23", "O8 -0.862 0.496 3.211 -1.29 +0.50", "Zn9 -0.760 0.443 -3.349 +1.28 +0.47", "Zn10 -2.610 -0.520 -1.160 +1.26 +0.35", "Zn11 -0.854 2.527 -1.156 +1.26 +0.35", "Zn12 2.390 0.473 -3.557 +1.27 -0.38", "Zn13 0.793 -2.308 -3.577 +1.27 -0.37", "O14 0.758 -0.436 -4.211 -1.26 -0.05", "Zn15 2.396 -3.217 -1.050 +1.27 -0.41", "Zn16 3.991 -0.457 -1.042 +1.27 -0.41"]}, "references": {"Sn_Zn(+2)": "One Sn lies on a 4-fold site of Zn, with 4 O at 1.97 to 1.99 Å."}, "primitive_cell_Å": ["3.2354 0.0000 0.0000", "-1.6177 2.8020 0.0000", "0.0000 0.0000 5.2115"], "supercell_matrix": [[2, 4, -1], [1, -3, -1], [-4, -3, -1]], "nearest_image_Å": 12.4}, "run_times": ["r²SCAN relaxation in VASP, with core levels and a triplet's single point, 2 runs (139 to 140 atoms): 943 to 1,095 s each on 16 vCPUs (AMD EPYC).", "r²SCAN relaxation of the perfect cell in VASP, with core levels (140 atoms): 606 s on 16 vCPUs (AMD EPYC).", "r²SCAN single point in VASP, and its Bader charges in critic2, 3 runs (139 to 140 atoms): 322 to 525 s each on 16 vCPUs (AMD EPYC).", "r²SCAN single points without a core hole and with each, in VASP, from a semilocal warm-up, 3 runs (139 to 140 atoms): 648 to 1,220 s each on 16 vCPUs (AMD EPYC, Intel Xeon).", "HSE06 single point without a core hole, in VASP, from a semilocal warm-up, 3 runs (139 to 140 atoms): 932 to 1,741 s each on 16 vCPUs (AMD EPYC, Intel Xeon).", "HSE06 single point with a core hole, in VASP, from a semilocal warm-up, 5 runs (139 to 140 atoms): 1,091 to 1,996 s each on 16 vCPUs (AMD EPYC).", "PBEsol single points without a core hole and with each, in VASP, from a semilocal warm-up, 3 runs (139 to 140 atoms): 402 to 812 s each on 16 vCPUs (AMD EPYC).", "PBEsol single point without a core hole, in VASP, from a semilocal warm-up (140 atoms): 241 s on 16 vCPUs (AMD EPYC)."]}